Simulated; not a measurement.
{"formula": "Ba2AgAu3Bi4", "space_group": "P-4m2", "property": "relaxed structure and formation energy", "method": {"name": "r²SCAN+rVV10", "program": "dft"}, "notes": ["A learned potential took the relaxation's first steps, and DFT finished it. No distortion of lower symmetry was looked for, except any that an order of spins or orbitals brings, so the crystal may be unstable against one.", "The hull is built from a list of measured and predicted phases of these elements, in the same method. Most of those were relaxed by a learned potential and then loosely by DFT, which in a few left the potential's cell as it was.", "In our tests the cohesive energies of 22 transition metals missed by 0.4 eV per atom on average, and a compound carries its elements' errors in proportion.", "Without spin–orbit coupling, which lowers free atoms of Tl, Pb, Bi and Po, the cohesive energy is too high.", "The states at the Fermi level are averaged over about 0.1 eV.", "A label such as Au1 counts that element's sites, in the structure's order.", "The formation energy is relative to bcc Ba, fcc Ag, fcc Au and rhombohedral Bi.", "Our list of phases has no other structure of this formula, so none was compared."], "values": {"formation_energy_eV_per_atom": -0.543, "energy_above_hull_meV_per_atom": 24, "cohesive_energy_eV_per_atom": 3.47, "band_gap_eV": 0.0, "states_at_fermi_level_per_eV_per_atom": 0.36, "unenhanced_sommerfeld_coefficient_mJ_per_K2_per_mol_of_atoms": 0.85, "density_g_per_cm3": 10.51, "volume_Å3_per_atom": 28.57, "magnetic_order": "none", "formation_energy_with_spin_orbit_eV_per_atom": -0.519, "band_gap_with_spin_orbit_eV": 0.0, "states_at_fermi_level_with_spin_orbit_per_eV_per_atom": 0.34, "dimensions_of_bonding": 3, "is_polar": false, "nearest_neighbours_Å": {"Au–Bi": 2.77, "Ag–Bi": 2.9, "Ba–Ag": 3.74}, "neighbours": {"Ba": "2 Ag at 3.74 Å, 6 Au (2 at 3.74 and 4 at 3.80 Å) and 8 Bi (4 at 3.74 and 4 at 3.90 Å) [1 more Bi at 4.29 Å]", "Ag": "4 Bi at 2.90 Å, 4 Au at 3.51 Å and 4 Ba at 3.74 Å", "Au1": "4 Bi at 2.90 Å, 4 Ag at 3.51 Å and 4 Ba at 3.74 Å", "Au2": "5 Bi (1 at 2.77 and 4 at 2.92 Å) and 4 Ba at 3.80 Å", "Bi1 and Bi2": "4 Au at 2.92 Å, 4 Bi at 3.51 Å and 4 Ba at 3.90 Å [distorted cuboctahedron]", "Bi3": "3 Au (1 at 2.77 and 2 at 2.90 Å), 2 Ag at 2.90 Å and 4 Ba at 3.74 Å [1 more Ba at 4.29 Å]"}, "lowest_mixture_of_other_formulas": [{"formula": "BaAuBi", "space_group": "P6_3/mmc", "share_of_atoms": 0.6, "formation_energy_eV_per_atom": -0.918}, {"formula": "AgAu", "space_group": "P4/mmm", "share_of_atoms": 0.2, "formation_energy_eV_per_atom": -0.078, "structure_is_by_analogy": true}, {"formula": "Bi", "share_of_atoms": 0.2}], "energy_above_that_mixture_meV_per_atom": 24}, "structure": {"cell": {"a": 4.961, "c": 11.61}, "sites": [["Ba", "2g", 0, 0.5, 0.2406], ["Ag", "1a", 0, 0, 0], ["Au", "1b", 0.5, 0.5, 0], ["Au", "2g", 0, 0.5, 0.633], ["Bi", "1c", 0.5, 0.5, 0.5], ["Bi", "1d", 0, 0, 0.5], ["Bi", "2g", 0, 0.5, 0.8713]], "relaxed_in": "r²SCAN+rVV10", "before_relaxation": {"source": "a calculated one from the Alexandria database", "space_group": "P-4m2", "cell": {"a": 5.05, "c": 11.772}, "sites": [["Ba", "2g", 0, 0.5, 0.2411], ["Ag", "1a", 0, 0, 0], ["Au", "1b", 0.5, 0.5, 0], ["Au", "2g", 0, 0.5, 0.6334], ["Bi", "1c", 0.5, 0.5, 0.5], ["Bi", "1d", 0, 0, 0.5], ["Bi", "2g", 0, 0.5, 0.8721]]}}, "notes_on_the_results": {"notes": ["The values with spin–orbit coupling rest on a further run, with no atom moved. All the others leave it out. In our tests on four compounds of Pb, formation energies lay 0.12 eV per atom below measured enthalpies on average without the coupling, and 0.03 below with it. The coupling's change in the states at the Fermi level is only rough, above all near a band's edge, since its tetrahedra aren't corrected for the bands' curvature.", "No lower state came from starting with parallel spins."], "on_the_method": {"known_error": "On compounds with a large volume per atom in our tests, it missed measured formation enthalpies by 0.06 eV per atom and volumes by 1.7% on average. Its competing phases and elements may have used any of our builds. Put on one zero, their energies agreed within 0.13 meV per atom in nine of ten, but about one magnetic run in fifty ended in another state."}}, "run_times": {"relaxation_and_ground_state": ["The learned potential PET-MAD, first guess at the structure, which DFT may not use (10 atoms): 14 s on 4 vCPUs (AMD EPYC).", "r²SCAN+rVV10 single point, 5 runs (10 atoms): from 13 s (147 k-points, light settings) to 28 s (294 k-points) on 4 vCPUs (AMD EPYC), summing to 1.8 min.", "r²SCAN+rVV10 relaxation (10 atoms, 128 k-points, 7 steps): 16 s on 16 vCPUs (AMD EPYC).", "r²SCAN+rVV10 single point with band energies (10 atoms, 192 k-points, bands at 102 k-points): 12 s on 16 vCPUs (AMD EPYC).", "r²SCAN+rVV10 single point with density of states (10 atoms, 64 k-points, 512-point k-mesh for the density of states): 15 s on 16 vCPUs (AMD EPYC).", "r²SCAN+rVV10+SOC single point with density of states (10 atoms, 64 k-points, 512-point k-mesh for the density of states): 33 s on 16 vCPUs (AMD EPYC).", "Together these used 28 vCPU-minutes."]}}